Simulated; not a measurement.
{"formula": "ZnH4C4O4", "space_group": "C2", "property": "large polarons", "method": {"name": "r²SCAN, by Fröhlich's model and Feynman's solution of it, from the band masses, the Born charges and the vibrations at Γ", "program": "dft", "known_error": "In our tests on six simple semiconductors and halides, the electrons' coupling lay within 20% of the value that follows from measurements in five (listed by Devreese, arXiv:cond-mat/0004497) and was half of it in CuCl (whose measured phonon we took from memory), and holes, edges of d or f bands and compounds of Pb, Bi or Po weren't tested."}, "notes": ["Masses are in electron masses, at the polar phonons' energy from each band edge, and α is the Fröhlich coupling. The model leaves out short-range forces, which can trap a carrier whatever its α.", "Here k is in the reciprocal vectors of the cell that is given.", "The remaining notes are on the crystal's structure and ground state.", "The gap in r²SCAN is typically 20 to 30% too narrow, by our tests."], "caution": "Some of these results are doubtful; see the notes after them.", "structure": {"cell": {"a": 7.554, "b": 6.092, "c": 6.262, "beta": 108.68}, "sites": [["Zn", "2a", 0, 0, 0], ["H", "4c", 0.1202, 0.3458, 0.683], ["H", "4c", 0.2057, 0.5069, 0.5085], ["C", "4c", 0.0963, 0.4992, 0.5873], ["C", "4c", 0.1301, 0.681, 0.759], ["O", "4c", 0.0042, 0.808, 0.2503], ["O", "4c", 0.2116, 0.2015, 0.0916]], "relaxed_in": "r²SCAN", "starting_structure": "a measured one from the Crystallography Open Database"}, "values": {"electron_frohlich_coupling": 4.93, "electron_polaron_binding_meV": 238, "electron_polaron_mass_m_e": null, "hole_frohlich_coupling": 5.66, "hole_polaron_binding_meV": null, "hole_polaron_mass_m_e": null, "mean_longitudinal_polar_phonon_meV": 45}, "ground_state": {"method": "r²SCAN", "program": "dft", "energy_above_hull_meV_per_atom": 102, "magnetic_order": "none"}, "notes_on_the_results": {"notes": ["ε∞ is 2.45 and ε₀ is 3.85, and 1/ε∞ − 1/ε₀, as a mean over directions, is 0.147. The longitudinal polar modes that screen most lie between 18 and 198 meV. One mean stands for them only roughly.", "Electrons, at a point near k = (0.19, 0.19, −0.19): the conductivity mass is 2.8, and α uses ⟨√m⟩² = 3.1. Summed over the polar modes, α is 4.93, and with a mean phonon of 45 meV the length √(ħ/2mω) is 5.2 Å. The polaron is bound by 238 meV, and its mass is 14. With the band's anisotropy, the coupling is taken to add to the polaron's mass as α = 5.55 would in a round band. By direction and band, the masses run from about 1.7 to 7.6 or more, so one mass stands for them only roughly. The polaron's mass counts as no value, since at so strong a coupling it rises steeply with any error in α, and the carrier may trap itself.", "Holes, at the zone-boundary point k = (1, 0, 0): the conductivity mass is 3.9, and α uses ⟨√m⟩² = 4.3. Summed over the polar modes, α is 5.66, and with a mean phonon of 46 meV the length √(ħ/2mω) is 4.4 Å. The polaron is bound by 287 meV, and its mass is 39. With the band's anisotropy, the coupling is taken to add to the polaron's mass as α = 6.52 would in a round band. The polaron's binding and mass count as no value, since so strongly coupled a carrier may well trap itself and hop, which a large polaron's model doesn't describe. Another valley at the zone-boundary point k = (0.5, 0.5, −0.5), 0.13 eV further from the gap, is left out."]}, "run_times": {"this_property": ["r²SCAN DFPT Γ-point phonons, permittivity and Born charges with their ground state (13 atoms, 75 k-points, further k-points of its own for the field's response): 31 s on 16 vCPUs (Intel Xeon).", "r²SCAN single point with band energies (13 atoms, 75 k-points, bands at 393 k-points): 5 s on 16 vCPUs (AMD EPYC).", "r²SCAN single point with band energies, 5 runs (13 atoms, 75 k-points): from 9 s (bands at 1 k-point) to 20 s (bands at 105 k-points) on 4 vCPUs (Intel Xeon), summing to 76 s.", "Together these used 15 vCPU-minutes."]}}